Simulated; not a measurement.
{"formula": "Ca3MnNi8", "space_group": "R3m", "property": "relaxed structure and formation energy", "method": {"name": "r²SCAN", "program": "dft", "known_error": "On magnetic metals in our tests, it missed measured formation enthalpies by 0.08 eV per atom and volumes by 2% on average. Its competing phases and elements may have used any of our builds. Put on one zero, their energies agreed within 0.13 meV per atom in nine of ten, but about one magnetic run in fifty ended in another state."}, "notes": ["A learned potential took the relaxation's first steps, and DFT finished it. No distortion of lower symmetry was looked for, except any that an order of spins or orbitals brings, so the crystal may be unstable against one.", "The hull is built from a list of measured and predicted phases of these elements, in the same method. Most of those were relaxed by a learned potential and then loosely by DFT, which in a few left the potential's cell as it was.", "In our tests the cohesive energies of 22 transition metals missed by 0.4 eV per atom on average, and a compound carries its elements' errors in proportion.", "The states at the Fermi level are averaged over about 0.1 eV.", "A label such as Ca1 counts that element's sites, in the structure's order.", "Our list of phases has no other structure of this formula, so none was compared.", "r²SCAN can give a metal moments that are too large, or that the real one lacks, and can choose the wrong order."], "structure": {"cell": {"a": 4.946, "c": 24.306}, "sites": [["Ca", "3a", 0, 0, 0], ["Ca", "3a", 0, 0, 0.1268], ["Ca", "3a", 0, 0, 0.5054], ["Mn", "3a", 0, 0, 0.6283], ["Ni", "3a", 0, 0, 0.3139], ["Ni", "3a", 0, 0, 0.8145], ["Ni", "9b", 0.1654, 0.8346, 0.9008], ["Ni", "9b", 0.1696, 0.8304, 0.3947]], "relaxed_in": "r²SCAN", "before_relaxation": {"source": "a calculated one from the Alexandria database", "space_group": "R3m", "cell": {"a": 4.998, "c": 24.457}, "sites": [["Ca", "3a", 0, 0, 0], ["Ca", "3a", 0, 0, 0.1268], ["Ca", "3a", 0, 0, 0.5058], ["Mn", "3a", 0, 0, 0.6289], ["Ni", "3a", 0, 0, 0.3141], ["Ni", "3a", 0, 0, 0.8147], ["Ni", "9b", 0.1656, 0.8344, 0.9009], ["Ni", "9b", 0.1694, 0.8306, 0.3949]]}}, "values": {"formation_energy_eV_per_atom": -0.112, "energy_above_hull_meV_per_atom": 37, "cohesive_energy_eV_per_atom": 4.0, "band_gap_eV": 0.0, "states_at_fermi_level_per_eV_per_atom": 0.63, "unenhanced_sommerfeld_coefficient_mJ_per_K2_per_mol_of_atoms": 1.49, "density_g_per_cm3": 6.24, "volume_Å3_per_atom": 14.3, "magnetic_order": "ferromagnetic", "kind_of_order_is_decided_in_this_method": true, "net_moment_μB_per_formula_unit": 7.1, "dimensions_of_bonding": 3, "is_polar": true, "nearest_neighbours_Å": {"Ni–Ni": 2.41, "Ca–Ni": 2.8, "Mn–Ni": 2.8}, "neighbours": {"Ca1": "12 Ni (3 at 2.80 and 9 at 2.89 Å), 3 Mn at 3.00 Å and 1 Ca at 3.08 Å", "Ca2": "12 Ni (3 at 2.90, 6 at 2.94 and 3 at 2.98 Å) and 4 Ca (3 at 3.06 and 1 at 3.08 Å)", "Ca3": "12 Ni (6 at 2.90, 3 at 2.92 and 3 at 3.06 Å), 1 Mn at 2.99 Å and 3 Ca at 3.06 Å", "Mn": "12 Ni (3 at 2.80, 6 at 2.88 and 3 at 2.89 Å) and 4 Ca (1 at 2.99 and 3 at 3.00 Å)", "Ni1": "6 Ni (3 at 2.41 and 3 at 2.44 Å), 3 Mn at 2.89 Å and 3 Ca at 2.89 Å [icosahedron]", "Ni2": "6 Ni at 2.53 Å and 6 Ca (3 at 2.90 and 3 at 2.92 Å) [icosahedron]", "Ni3": "6 Ni at 2.41 to 2.53 Å, 4 Ca (1 at 2.80, 2 at 2.90 and 1 at 2.98 Å) and 2 Mn at 2.88 Å [icosahedron]", "Ni4": "6 Ni at 2.43 to 2.53 Å, 1 Mn at 2.80 Å and 5 Ca (2 at 2.89, 2 at 2.94 and 1 at 3.06 Å) [icosahedron]"}, "lowest_mixture_of_other_formulas": [{"formula": "CaNi2", "space_group": "Fd-3m", "share_of_atoms": 0.75, "formation_energy_eV_per_atom": -0.121, "structure_is_from": "the Materials Project"}, {"formula": "MnNi3", "space_group": "Pm-3m", "share_of_atoms": 0.167, "formation_energy_eV_per_atom": -0.203, "structure_is_from": "the Materials Project"}, {"formula": "MnNi", "space_group": "Pm-3m", "share_of_atoms": 0.083, "formation_energy_eV_per_atom": -0.292, "structure_is_from": "the Materials Project"}], "energy_above_that_mixture_meV_per_atom": 37}, "notes_on_the_results": {"notes": ["The formation energy is relative to fcc Ca, antiferromagnetic δ-Mn (lower in r²SCAN than its usual form) and ferromagnetic fcc Ni."]}, "run_times": {"relaxation_and_ground_state": ["The learned potential PET-OMat, first guess at the structure, which DFT may not use (12 atoms): 8 s on 4 vCPUs (Intel Xeon).", "r²SCAN single point, 3 runs (12 atoms, spin-polarised): from 16 s (64 k-points) to 44 s (256 k-points, light settings) on 4 vCPUs (AMD EPYC), summing to 90 s.", "r²SCAN single point, 7 runs (spin-polarised): from 21 s (12 atoms, 512 k-points) to 1.7 min (48 atoms, 64 k-points, light settings) on 16 vCPUs (AMD EPYC), summing to 5.8 min.", "r²SCAN relaxation (12 atoms, 256 k-points, spin-polarised, 4 steps): 24 s on 16 vCPUs (AMD EPYC).", "r²SCAN single point with band energies (12 atoms, 512 k-points, bands at 150 k-points, spin-polarised): 46 s on 16 vCPUs (AMD EPYC).", "Together these used 2.0 vCPU-hours."]}}